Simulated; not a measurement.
{"formula": "Sc8As3PTe4", "space_group": "R-3m", "property": "Bader charges", "method": {"name": "r²SCAN, with Bader's analysis of the density", "program": "our DFT code", "known_error": "In our tests on over 100 crystals, our DFT code's and VASP's mean charges of an element differed by 0.01 e in the median, and by about 0.3 e at most, in perchlorates, where our DFT code's match a calculation with all the electrons."}, "notes": ["A Bader charge is not an oxidation state: in a salt it's usually smaller, and in an alloy it also counts how the atoms share the space.", "Our own script averages the atoms' charges, and gives any maximum of the density on a bond between two like atoms of a non-metal or metalloid to those atoms.", "Electrons between the atoms, as in an electride, count as an atom's unless the density has a maximum there.", "The values leave out spin–orbit coupling."], "values": {"mean_charges_e": {"Sc": 1.62, "As": -1.88, "P": -2.01, "Te": -1.32}, "mean_basin_volumes_Å3": {"Sc": 11.7, "As": 31.0, "P": 29.5, "Te": 36.7}}, "structure": {"cell": {"a": 7.924, "c": 20.021}, "sites": [["Sc", "6c", 0, 0, 0.2379], ["Sc", "18h", 0.1632, 0.8368, 0.5702], ["As", "9d", 0.5, 0, 0.5], ["P", "3b", 0, 0, 0.5], ["Te", "3a", 0, 0, 0], ["Te", "9e", 0.5, 0, 0]], "relaxed_in": "r²SCAN", "starting_structure": "a calculated one from the Alexandria database"}, "ground_state": {"method": "r²SCAN", "program": "our DFT code", "energy_above_hull_meV_per_atom": 38, "magnetic_order": "none"}, "run_times": {"this_property": ["Our DFT code, r²SCAN single point with Bader charges (16 atoms, 700 k-points): 26 s on 16 vCPUs (AMD EPYC)."]}}